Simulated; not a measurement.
{"formula": "ZrTaNb2", "space_group": "P4/mmm", "property": "plasma frequency and Fermi velocity", "method": {"name": "r²SCAN", "program": "The DFT code and BoltzTraP2 26.3.1", "known_error": "In our tests on 28 metals, its plasma frequencies missed the measured ones by 13% in the median and were mostly too high, most of all in the magnets Fe and FeSn, at 1.7 and 2.6 times the measured."}, "notes": ["BoltzTraP2 interpolated the bands from 252 irreducible k-points. The sums over the Fermi surface are at 300 K, without spin–orbit coupling. The plasma frequency is Drude's, unscreened. All electrons are taken to have one mean free path λ, which isn't calculated. Correlations that make electrons heavier are left out."], "values": {"plasma_frequency_eV": 6.76, "rms_fermi_velocity_1e5_m_per_s": 4.62, "resistivity_times_mean_free_path_1e-16_ohm_m2": 5.29, "lowest_plasma_frequency_eV": 5.85, "highest_plasma_frequency_eV": 7.16, "resistivity_times_mean_free_path_along_best_axis_1e-16_ohm_m2": 4.66, "resistivity_times_mean_free_path_along_worst_axis_1e-16_ohm_m2": 7.24}, "structure": {"cell": {"a": 3.339, "c": 6.902}, "sites": [["Zr", "1a", 0, 0, 0], ["Ta", "1b", 0, 0, 0.5], ["Nb", "2h", 0.5, 0.5, 0.2722]], "relaxed_in": "r²SCAN", "starting_structure": "a calculated one from the Alexandria database"}, "ground_state": {"method": "r²SCAN", "program": "dft", "energy_above_hull_meV_per_atom": 79, "magnetic_order": "none"}, "notes_on_the_results": {"notes": ["The plasma frequency is 7.16 eV in the ab plane and 5.85 along c, with a root mean square of 6.76. On their own k-mesh, these sums have 1.58 states per eV and atom at the Fermi level.", "The resistivity times λ is 4.66 × 10⁻¹⁶ Ω m² in the ab plane and 7.24 along c, with a harmonic mean of 5.29."]}, "run_times": {"this_property": ["r²SCAN single point with band energies, 3 runs (4 atoms, 576 k-points): from 8 s (bands at 105 k-points) to 14 s (bands at 320 k-points) on 4 vCPUs (AMD EPYC), summing to 32 s.", "BoltzTraP2, band interpolation and Boltzmann transport, 2 runs (4 atoms, 6 bands): 7 s (105 irreducible k-points) and 7 s (252 irreducible k-points) on 4 vCPUs (AMD EPYC).", "Together these used 3.1 vCPU-minutes."]}}